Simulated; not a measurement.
{"formula": "NiRuP", "space_group": "P4/nmm", "property": "Mössbauer parameters", "of": {"nucleus": "99Ru"}, "method": {"name": "r²SCAN", "program": "dft", "known_error": "In our tests its isomer shifts missed 11 measured ones by 0.06 mm/s on average, of a range of 1.9."}, "notes": ["The parameters are for atoms at rest. Velocities are for the γ ray of 89.4 keV. The coupling is eQVzz, for the excited level's tabulated quadrupole moment Q of +231 mb (Stone, IAEA, INDC(NDS)-0833, 2021).", "The isomer shift is against Ru metal, from the density at the nucleus by a straight line that is fitted to the measured shifts of 11 sites. Four of those are complex ions, which we calculated in salts of our own choice. We haven't compared this nucleus's calculated couplings with measured ones."], "structure": {"origin_choice": 2, "cell": {"a": 7.59, "c": 5.329}, "sites": [["Ni", "8i", 0.25, 0.0119, 0.2413], ["Ru", "8i", 0.25, 0.5133, 0.7399], ["P", "2a", 0.75, 0.25, 0], ["P", "2c", 0.25, 0.25, 0.9741], ["P", "4e", 0, 0, 0.5]], "relaxed_in": "r²SCAN", "starting_structure": "a calculated one from the Open Quantum Materials Database"}, "values": {"sites": {"Ru": {"isomer_shift_mm_per_s": -0.44, "quadrupole_coupling_mm_per_s": 0.2, "Vzz_1e21_V_per_m2": 2.56, "asymmetry": 0.47, "Vzz_axis": "towards a neighbouring P"}}}, "ground_state": {"method": "r²SCAN", "program": "dft", "energy_above_hull_meV_per_atom": 8, "magnetic_order": "none"}, "notes_on_the_results": {"notes": ["By Löwdin's projections, Ru's d orbitals hold 7.55 electrons, and dxy + dx²−y² − (dxz + dyz)/2 − dz² is −0.03, with z along the axis of Vzz. These counts move charge from anions to cations, so they compare only between sites with like neighbours, and to about 0.03 electron. A positive imbalance makes Vzz more positive, but uneven p orbitals, which aren't counted, often outweigh it.", "The remaining notes are on the crystal's structure and ground state.", "The crystal lies 8 meV per atom above another structure of this formula, one from Alexandria in space group F-43m."]}, "run_times": {"this_property": ["r²SCAN single point with electric field gradients, 2 runs (24 atoms): 21 s (300 k-points) and 39 s (588 k-points) on 16 vCPUs (Intel Xeon).", "r²SCAN single point (24 atoms, 300 k-points): 39 s on 16 vCPUs (Intel Xeon).", "Together these used 26 vCPU-minutes."]}}